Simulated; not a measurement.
{"formula": "K4Mg3H10", "space_group": "I4/mmm", "property": "spin–orbit splittings at the band edges", "method": {"name": "r²SCAN with spin–orbit coupling", "program": "dft", "known_error": "In our tests on 11 semiconductors with no atom heavier than tellurium, r²SCAN's split-off energies were typically 5% under the measured ones (in Carrier and Wei, arXiv:cond-mat/0403409), while its gaps are usually too narrow, and its spin splittings have had only one test against measurement (Sakano et al., arXiv:1205.3005)."}, "notes": ["The bands, and so the gap, were made self-consistent with spin–orbit coupling, with no atom moved.", "The crystal has an inversion, which with time reversal keeps every level twofold, so no band's spins are split.", "Coordinates of k are in the reciprocal axes of the conventional cell.", "The remaining notes are on the crystal's structure and ground state.", "The gap in r²SCAN is typically 20 to 30% too narrow, by our tests."], "values": {"r²SCAN_gap_without_the_coupling_eV": 3.73, "r²SCAN_gap_with_the_coupling_eV": 3.73, "valence_top_at": "Γ", "conduction_bottom_at": "near k = (0.5, 0.5, 0.08)", "valence_spin_splitting_meV": 0, "valence_spin_splitting_coefficient_α_eV_Å": 0, "conduction_spin_splitting_meV": 0, "conduction_spin_splitting_coefficient_α_eV_Å": 0}, "structure": {"cell": {"a": 3.999, "c": 29.49}, "sites": [["K", "4e", 0, 0, 0.2987], ["K", "4e", 0, 0, 0.4326], ["Mg", "2a", 0, 0, 0], ["Mg", "4e", 0, 0, 0.1356], ["H", "4c", 0, 0.5, 0], ["H", "4e", 0, 0, 0.0677], ["H", "4e", 0, 0, 0.2032], ["H", "8g", 0, 0.5, 0.1352]], "relaxed_in": "r²SCAN", "starting_structure": "a calculated one from the Alexandria database"}, "ground_state": {"method": "r²SCAN", "program": "dft", "energy_above_hull_meV_per_atom": 0, "magnetic_order": "none"}, "notes_on_the_results": {"notes": ["Without the coupling, neither edge is a threefold level that lies clear of the other bands, so no split-off energy is given."]}, "run_times": {"this_property": ["r²SCAN+SOC single point with band energies (17 atoms, 49 k-points, with a search for the band edges over many further k-points): 11 s on 16 vCPUs (AMD EPYC)."]}}